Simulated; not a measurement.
{"formula": "Au4Zn8Ga", "space_group": "Pmm2", "property": "plasma frequency and Fermi velocity", "method": {"name": "r²SCAN", "program": "The DFT code and BoltzTraP2 26.3.1", "known_error": "In our tests on 28 metals, its plasma frequencies missed the measured ones by 13% in the median and were mostly too high, most of all in the magnets Fe and FeSn, at 1.7 and 2.6 times the measured."}, "notes": ["BoltzTraP2 interpolated the bands from 1155 irreducible k-points. The sums over the Fermi surface are at 300 K, without spin–orbit coupling. The plasma frequency is Drude's, unscreened. All electrons are taken to have one mean free path λ, which isn't calculated. Correlations that make electrons heavier are left out."], "structure": {"cell": {"a": 2.749, "b": 4.273, "c": 18.427}, "sites": [["Au", "1a", 0, 0, 0], ["Au", "1b", 0, 0.5, 0.1807], ["Au", "1c", 0.5, 0, 0.4816], ["Au", "1d", 0.5, 0.5, 0.6745], ["Zn", "1a", 0, 0, 0.3425], ["Zn", "1a", 0, 0, 0.6023], ["Zn", "1b", 0, 0.5, 0.4396], ["Zn", "1b", 0, 0.5, 0.9004], ["Zn", "1c", 0.5, 0, 0.1425], ["Zn", "1c", 0.5, 0, 0.866], ["Zn", "1d", 0.5, 0.5, 0.0461], ["Zn", "1d", 0.5, 0.5, 0.307], ["Ga", "1a", 0, 0, 0.7446]], "relaxed_in": "r²SCAN", "starting_structure": "a calculated one from the Alexandria database"}, "values": {"plasma_frequency_eV": 6.2, "rms_fermi_velocity_1e5_m_per_s": 9.6, "resistivity_times_mean_free_path_1e-16_ohm_m2": 13.3, "lowest_plasma_frequency_eV": 5.29, "highest_plasma_frequency_eV": 7.1, "resistivity_times_mean_free_path_along_best_axis_1e-16_ohm_m2": 10.9, "resistivity_times_mean_free_path_along_worst_axis_1e-16_ohm_m2": 18.8}, "ground_state": {"method": "r²SCAN", "program": "dft", "energy_above_hull_meV_per_atom": 105, "magnetic_order": "none"}, "notes_on_the_results": {"notes": ["The plasma frequency is 7.10 eV along b, 6.09 along a and 5.29 along c, with a root mean square of 6.20. On their own k-mesh, these sums have 0.27 states per eV and atom at the Fermi level.", "The resistivity times λ is 10.9 × 10⁻¹⁶ Ω m² along b, 12.5 along a and 18.8 along c, with a harmonic mean of 13.3."]}, "run_times": {"this_property": ["r²SCAN single point with band energies, 8 runs (13 atoms, 224 k-points): from 23 s (bands at 578 k-points) to 74 s (bands at 320 k-points) on 16 vCPUs, summing to 6.0 min.", "BoltzTraP2, band interpolation and Boltzmann transport, 4 runs (13 atoms, 9 bands): from 10 s (84 irreducible k-points) to 15 s (1,155 irreducible k-points) on 4 vCPUs (AMD EPYC), summing to 52 s.", "Together these used 1.7 vCPU-hours."]}}